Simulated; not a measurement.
{"series": "on bare Rh(111): first MCl₅ dissociates at its bond to Cl; and in this step the fragment gives Cl to the face", "what_changes": "the central atom M", "about": "These values are gathered from the members' own records, and the series may have further members that aren't given here. A pair of members is compared in the methods that have both. The methods disagree on it if two put it in opposite orders, each by more than any stated margin, and it's otherwise too close to tell if one is within that margin. Signs are counted likewise. A percentage is null where the mean size is within the margin. Agreement between methods doesn't show that they're right.", "quantities": [{"quantity": "the barrier from the lowest earlier minimum on the surface to the saddle, in eV", "methods_and_checks": ["Plane-wave PAW DFT on slabs in the DFT code, with no zero-point terms. A learned potential proposed the structures, r²SCAN+rVV10 converged them, and any other method is a single point on those. This sort of step hasn't been checked against measurements. Where 17 of our saddles' energies from the gas were set against experiments, mostly for small molecules on silicon and metals, r²SCAN+rVV10 was off by 0.38 eV on average (70% of their mean size), and too low in 16. On the same structures the error was 0.30 eV (55%) in rev-vdW-DF2, 0.28 eV (51%) in RPBE. The methods' agreement is therefore also counted without them."], "members": [{"member": "Mo", "note": "Its own record lists a doubt.", "r²SCAN+rVV10": 0.3, "rev-vdW-DF2": 0.3, "RPBE": 0.25}, {"member": "W", "note": "Its own record lists a doubt.", "r²SCAN+rVV10": 0.19, "rev-vdW-DF2": 0.21, "RPBE": 0.26}], "agreement": {"margin": 0.03, "rev-vdW-DF2 against r²SCAN+rVV10": {"on_each_member's_sign": {"agree": 2, "disagree": 0}, "on_each_pair's_order": {"agree": 1, "disagree": 0}, "mean_difference": 0.01, "mean_absolute_difference_as_percent_of_the_mean_size": 4.1, "mean_absolute_difference_in_changes_between_members_as_percent_of_their_mean_size": 18.2}, "RPBE against r²SCAN+rVV10": {"on_each_member's_sign": {"agree": 2, "disagree": 0}, "on_each_pair's_order": {"agree": 0, "disagree": 0, "too_close_to_tell": 1}, "mean_difference": 0.01, "mean_absolute_difference_as_percent_of_the_mean_size": 24.5, "mean_absolute_difference_in_changes_between_members_as_percent_of_their_mean_size": 109.1}}}, {"quantity": "the largest rise on the whole way from the reactants to the products, any desorption included, in eV", "methods_and_checks": ["Plane-wave PAW DFT on slabs in the DFT code, with no zero-point terms. A learned potential proposed the structures, r²SCAN+rVV10 converged them, and any other method is a single point on those. This sort of step hasn't been checked against measurements. Where 17 of our saddles' energies from the gas were set against experiments, mostly for small molecules on silicon and metals, r²SCAN+rVV10 was off by 0.38 eV on average (70% of their mean size), and too low in 16. On the same structures the error was 0.30 eV (55%) in rev-vdW-DF2, 0.28 eV (51%) in RPBE. The methods' agreement is therefore also counted without them."], "members": [{"member": "Mo", "note": "Its own record lists a doubt.", "r²SCAN+rVV10": 0.3, "rev-vdW-DF2": 0.3, "RPBE": 0.25}, {"member": "W", "note": "Its own record lists a doubt.", "r²SCAN+rVV10": 0.19, "rev-vdW-DF2": 0.21, "RPBE": 0.26}], "agreement": {"margin": 0.03, "rev-vdW-DF2 against r²SCAN+rVV10": {"on_each_member's_sign": {"agree": 2, "disagree": 0}, "on_each_pair's_order": {"agree": 1, "disagree": 0}, "mean_difference": 0.01, "mean_absolute_difference_as_percent_of_the_mean_size": 4.1, "mean_absolute_difference_in_changes_between_members_as_percent_of_their_mean_size": 18.2}, "RPBE against r²SCAN+rVV10": {"on_each_member's_sign": {"agree": 2, "disagree": 0}, "on_each_pair's_order": {"agree": 0, "disagree": 0, "too_close_to_tell": 1}, "mean_difference": 0.01, "mean_absolute_difference_as_percent_of_the_mean_size": 24.5, "mean_absolute_difference_in_changes_between_members_as_percent_of_their_mean_size": 109.1}}}, {"quantity": "the reaction energy, in eV", "methods_and_checks": ["Plane-wave PAW DFT on slabs in the DFT code, with no zero-point terms. A learned potential proposed the structures, r²SCAN+rVV10 converged them, and any other method is a single point on those. This sort of step hasn't been checked against measurements. Where 17 of our saddles' energies from the gas were set against experiments, mostly for small molecules on silicon and metals, r²SCAN+rVV10 was off by 0.38 eV on average (70% of their mean size), and too low in 16. On the same structures the error was 0.30 eV (55%) in rev-vdW-DF2, 0.28 eV (51%) in RPBE. The methods' agreement is therefore also counted without them."], "members": [{"member": "Mo", "note": "Its own record lists a doubt.", "r²SCAN+rVV10": -0.09, "rev-vdW-DF2": -0.27, "RPBE": -0.34}, {"member": "W", "note": "Its own record lists a doubt.", "r²SCAN+rVV10": -0.26, "rev-vdW-DF2": -0.19, "RPBE": -0.08}], "agreement": {"margin": 0.03, "rev-vdW-DF2 against r²SCAN+rVV10": {"on_each_member's_sign": {"agree": 2, "disagree": 0}, "on_each_pair's_order": {"agree": 0, "disagree": 1}, "mean_difference": -0.055, "mean_absolute_difference_as_percent_of_the_mean_size": 71.4, "mean_absolute_difference_in_changes_between_members_as_percent_of_their_mean_size": 147.1}, "RPBE against r²SCAN+rVV10": {"on_each_member's_sign": {"agree": 2, "disagree": 0}, "on_each_pair's_order": {"agree": 0, "disagree": 1}, "mean_difference": -0.035, "mean_absolute_difference_as_percent_of_the_mean_size": 122.9, "mean_absolute_difference_in_changes_between_members_as_percent_of_their_mean_size": 252.9}}}]}